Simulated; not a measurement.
{"formula": "Ta3C2", "space_group": "R-3c", "property": "relaxed structure and formation energy", "method": {"name": "r²SCAN", "program": "dft", "known_error": "On alloys and other crystals with few anions or none in our tests, it missed measured formation enthalpies by 0.05 eV per atom and volumes by 1.5% on average. Its competing phases and elements may have used any of our builds. Put on one zero, their energies agreed within 0.13 meV per atom in nine of ten, but about one magnetic run in fifty ended in another state."}, "notes": ["A learned potential took the relaxation's first steps, and DFT finished it. No distortion of lower symmetry was looked for, except any that an order of spins or orbitals brings, so the crystal may be unstable against one.", "The values with spin–orbit coupling rest on a further run, with no atom moved. All the others leave it out.", "The hull is built from a list of measured and predicted phases of these elements, in the same method. Most of those were relaxed by a learned potential and then loosely by DFT, which in a few left the potential's cell as it was.", "In our tests the cohesive energies of 22 transition metals missed by 0.4 eV per atom on average, and a compound carries its elements' errors in proportion.", "The states at the Fermi level are averaged over about 0.1 eV.", "The formation energy is relative to bcc Ta and graphite."], "caution": "Some of these results are doubtful; see the notes after them.", "values": {"formation_energy_eV_per_atom": -0.65, "energy_above_hull_meV_per_atom": 61, "cohesive_energy_eV_per_atom": 8.47, "band_gap_eV": 0.0, "states_at_fermi_level_per_eV_per_atom": 0.5, "unenhanced_sommerfeld_coefficient_mJ_per_K2_per_mol_of_atoms": 1.17, "density_g_per_cm3": 14.72, "volume_Å3_per_atom": 12.79, "magnetic_order": "none", "formation_energy_with_spin_orbit_eV_per_atom": -0.655, "band_gap_with_spin_orbit_eV": 0.0, "states_at_fermi_level_with_spin_orbit_per_eV_per_atom": 0.44, "dimensions_of_bonding": 3, "is_polar": false, "nearest_neighbours_Å": {"Ta–C": 2.16}, "neighbours": {"Ta": "4 C (2 at 2.16 and 2 at 2.23 Å) and 12 Ta at 3.06 to 3.18 Å", "C": "6 Ta (3 at 2.16 and 3 at 2.23 Å)"}, "lowest_mixture_of_other_formulas": [{"formula": "Ta4C3", "space_group": "R-3m", "share_of_atoms": 0.7, "formation_energy_eV_per_atom": -0.715, "structure_is_from": "our own calculations"}, {"formula": "Ta2C", "space_group": "P-3m1", "share_of_atoms": 0.3, "formation_energy_eV_per_atom": -0.698, "structure_is_from": "the Materials Project"}], "energy_above_that_mixture_meV_per_atom": 61}, "structure": {"cell": {"a": 5.448, "c": 14.924}, "sites": [["Ta", "18e", 0.3261, 0, 0.25], ["C", "12c", 0, 0, 0.1598]], "relaxed_in": "r²SCAN", "before_relaxation": {"source": "a calculated one from the Alexandria database", "space_group": "R-3c", "cell": {"a": 5.467, "c": 15.033}, "sites": [["Ta", "18e", 0.3257, 0, 0.25], ["C", "12c", 0, 0, 0.16]]}}, "notes_on_the_results": {"notes": ["Through its 4 C, Ta shares edges with 4 Ta, and corners with 12 Ta (Ta–C–Ta 89 to 175°).", "Another structure of this formula, one from Alexandria in space group R-3m, lies 57 meV per atom below the crystal. That structure has a formation energy of −0.707 eV per atom and 12.7 Å³ per atom, and is listed with 5 atoms in its primitive cell. On its own mesh of k-points, that structure's gap is zero in r²SCAN.", "No lower state came from starting with parallel spins."]}, "run_times": {"relaxation_and_ground_state": ["The learned potential PET-MAD, first guess at the structure, which DFT may not use (10 atoms): 16 s on 4 vCPUs (AMD EPYC).", "r²SCAN single point, 5 runs (10 atoms): from 8 s (108 k-points, spin-polarised) to 12 s (320 k-points, spin-polarised, light settings) on 4 vCPUs (AMD EPYC), summing to 52 s.", "r²SCAN relaxation (10 atoms, 7×7×7 k-mesh, 6 steps): 7 s on 16 vCPUs (AMD EPYC).", "r²SCAN single point with band energies (10 atoms, 7×7×7 k-mesh, bands at 189 k-points): 6 s on 16 vCPUs (AMD EPYC).", "r²SCAN single point with density of states (10 atoms, 196 k-points, 1,568-point k-mesh for the density of states): 5 s on 16 vCPUs (AMD EPYC).", "r²SCAN+SOC single point with density of states (10 atoms, 196 k-points, 1,568-point k-mesh for the density of states): 19 s on 16 vCPUs (AMD EPYC).", "Together these used 14 vCPU-minutes."]}}